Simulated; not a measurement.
{"formula": "Sr2UNpS6", "space_group": "P2_1/c", "property": "band gap", "method": {"name": "HSE06, without phonons or spin–orbit coupling", "program": "dft", "known_error": "We have no test on such magnets, and in our tests on four magnetic dioxides of actinides HSE06 missed the measured gap by 0.3 eV on average."}, "notes": ["Spin–orbit coupling, which is left out, splits a partly filled f shell, and may change this gap markedly.", "The remaining notes are on the crystal's structure and ground state.", "A partly filled 5f shell has several states in r²SCAN, and a calculation can end in one that is up to 0.1 eV per atom above the lowest, with another gap and another ranking of the magnetic orders.", "The ground state's moments on uranium and neptunium are the spins alone, without the orbital moments that spin–orbit coupling brings. The real moments on uranium and neptunium, and their order, may be quite different, or they may vanish.", "r²SCAN puts the filled 5f levels of uranium and neptunium too high and the empty ones too low, so the real gap may be much wider than r²SCAN's.", "r²SCAN+rVV10 can choose the wrong magnetic order, or give one to a crystal that really has none."], "values": {"band_gap_eV": 2.02, "gap_type": "direct", "valence_top_at": "Γ", "conduction_bottom_at": "Γ", "least_direct_gap_eV": 2.02, "band_gap_with_spin_orbit_eV": null}, "structure": {"cell": {"a": 6.912, "b": 7.464, "c": 12.26, "beta": 124.25}, "sites": [["Sr", "4e", 0.2216, 0.0819, 0.7493], ["U", "2a", 0, 0, 0], ["Np", "2d", 0.5, 0, 0.5], ["S", "4e", 0.1259, 0.1927, 0.4389], ["S", "4e", 0.2516, 0.6934, 0.4381], ["S", "4e", 0.3689, 0.0404, 0.25]], "relaxed_in": "r²SCAN+rVV10", "starting_structure": "a calculated one from the Alexandria database"}, "ground_state": {"method": "r²SCAN+rVV10", "program": "dft", "energy_above_hull_meV_per_atom": 39, "band_gap_eV": 0.42, "band_gap_with_spin_orbit_eV": 0.38, "magnetic_order": "ferromagnetic"}, "notes_on_the_results": {"notes": ["Both edges belong to the majority spin.", "HSE06 with spin–orbit coupling isn't set up here for magnets. The change that the coupling makes in r²SCAN+rVV10 would leave a gap of 1.98 eV, but what it does to this partly filled shell there needn't hold in HSE06."]}, "run_times": {"this_property": ["HSE06 single point with band energies (20 atoms, 18 k-points, bands at 6 k-points, spin-polarised): 32 min on 16 vCPUs (Intel Xeon).", "HSE06 single point with band energies (20 atoms, 18 k-points, bands at 6 k-points, spin-polarised): 22 min on 32 vCPUs (Intel Xeon).", "PBEsol+U single point, with its SCF unconverged (20 atoms, 6 k-points, spin-polarised): 2.0 min on 4 vCPUs (Intel Xeon).", "PBEsol+U single point, 2 runs (20 atoms, 6 k-points, spin-polarised): 3.0 to 9.3 min each on 4 vCPUs (Intel Xeon).", "PBEsol+U search for the lowest filling of the orbitals (20 atoms, 6 k-points, spin-polarised, light settings): 10 min on 4 vCPUs (Intel Xeon).", "Together these used 22 vCPU-hours."]}}